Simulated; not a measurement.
{"defect": "Al in place of Hf", "place": "5.7 Å from the electrode's outer plane at interface 1, in the monoclinic HfO₂", "stack": "monoclinic HfO₂(010) between TiN(001) electrodes", "series": ["Al in place of the oxide's cation, in a stack of monoclinic HfO₂(010) between TiN(001) electrodes, by its depth"], "model": "The clean cell has 288 atoms and an area of 107 Å², with sides of 10.6 and 10.7 Å. It repeats the electrode and the oxide with no vacuum, so it's a shorted capacitor with two interfaces, whose outer planes of metal are 21.5 Å apart. The electrode is 5 atomic planes of rock-salt TiN(001). It's strained by +2.5% and −3.0% in the plane, to fit the oxide, which has r²SCAN's lattice. The oxide has its exact formula, with no further oxygen for the electrode. From interface 1 to 2, its planes of 8 cations have 12, 12, 16, 16, 16, 16, 13 and 11 O atoms before, between and after them. The electrode has drawn O outwards, so that the oxide's outer layers are rebuilt and have O vacancies of their own. The learned potential PET-MAD annealed its faces from 2200 K, with springs that kept the electrode whole and the layers from mixing. r²SCAN took the lowest of 3 such stacks, tried 14 local disturbances on it (none of the last round lowered it by over 0.06 eV), and relaxed its atoms and period. It is one model, and a real interface has many structures. ", "method": "Plane-wave PAW DFT, with waves that fade out about a cutoff of 510 eV and end at 561, a shifted 2×2×1 k-mesh and 0.2 eV of Gaussian smearing, extrapolated to none. The meta-GGA r²SCAN and the screened hybrid HSE06 each relaxed all the atoms, and the meta-GGA LAK is a single point on r²SCAN's structures. Each functional's last run had a search for lower electronic states, and a free spin unless a note says otherwise. A hybrid gives the oxide the widest gap of these, and is the least suited to the metal. The learned potential PET-MAD relaxed 24 starts at this site. r²SCAN relaxed 3 of the resulting forms, and then the lowest with its ions moved as for a higher and a lower charge. HSE06 began from r²SCAN's lowest, from any near rival of another charge, and with those moves if a level lay near the Fermi level. Before r²SCAN's lowest form was chosen, another learned potential relaxed 64 distortions of the best so far, and r²SCAN relaxed 1 of the new forms that it gave. The lattice is the clean stack's. Every formation energy includes r²SCAN's step to a 4×4×1 mesh, which is +0.01 eV. The oxide's band edges are its bulk's in the same functional, lined up by the potential at its inner atoms. The cell is neutral, so any charge on the defect comes from the electrodes, whose Fermi level sets it. Every value is for this cell's 9.4 × 10¹³ defects per cm², with no correction to a lone defect. Inside the oxide that density favours smaller charges, lowers a positive defect's levels and raises a negative one's. No value has vibrations or temperature.", "known_errors": "Against 10 measured barriers for electrons, in stacks with stoichiometric interfaces, HSE06 was 1.34 eV off on average (42% of their size), mostly too low. That failed our check, as it did no better between like cases than predicting no change. Against 8 measured barriers for electrons, in stacks with oxidised interfaces, HSE06 was 0.80 eV off on average (25% of their size), mostly too low. That failed our check, as it did no better between like cases than predicting no change. A defect's shift of the barrier had the measured sign in 9 of 9 cases in HSE06, as a median over sites, though 7 of those medians were under 0.1 eV. No formation energy or size of a shift was checked. Where this model's barriers differ from a real gate's, a defect inside the oxide can take another charge there, and its energy differs by about its charge times that. In r²SCAN, doubling the cell's area (at one k-point) lowered the formation energies of charged defects inside the oxide by 0.07 to 0.21 eV in HfO₂ (four cases, averaging 3.5% of their mean size) and by 0.4 to 0.5 eV in SiO₂ (three, 23%). It moved two in amorphous Al₂O₃ by −0.1 and +0.7 eV, the second of which had rebuilt the small cell's glass, and two at an interface by up to 0.06 eV. A harder search, from other random starts, agreed within 0.02 eV in 22 of 23 sampled cases, and lowered one O vacancy in a glass by 1.4 eV (23%). Both used only PET-MAD. Further starts from another learned potential lowered 5 of 50 cases by over 0.1 eV, by a median of 0.4 eV (19%) and up to 4.8, and the method says whether this case had those. No search annealed, so a lower form can still be missed, above all in a glass.", "notes": ["In r²SCAN O145 has left its site, 4.4 Å from the electrode's outer plane at interface 1, in the monoclinic HfO₂, for a place 1.8 Å away and 4.2 Å from the electrode's outer plane at interface 1, in the monoclinic HfO₂. So the values are of the defect together with that rearrangement.", "In HSE06 and r²SCAN the bonding also changed over 5 Å from the defect (Hf131–O149 and Hf153–O174), which is particular to this model, and the bands' shifts include that dipole. Atoms there moved by up to 1.4 Å, so in another cell the energy could differ by half an eV or more.", "The clean oxide has filled states of its own in its gap, 0.6 eV under the Fermi level in r²SCAN."], "conventions": "A formation energy exchanges atoms with fcc Al and hcp Hf. A solid element has its r²SCAN structure and no spin, and a hybrid's energy for a metal is a doubtful zero. Edges and peaks count from the Fermi level, and the near atoms' places from the defect, with z rising through the oxide from interface 1 to 2. The barrier runs from the Fermi level to the oxide's conduction edge, and HSE06's is for its own relaxed stack. The bands' shift fades towards a far electrode because the two are shorted. A peak is one in the density of Kohn–Sham states on the oxide's atoms near the defect, between −5 and +2.8 eV, and isn't a charge transition level. An orbital of both spins that lay wholly on those atoms would count as two states. The defect's charge state counts from the clean site, and is inferred from the count of electrons, the spin and the electrode's gain of Bader electrons, where those agree. Other charge states are given if they were found within 0.7 eV in r²SCAN, or 0.35 in HSE06. The electrode's gain is a tenth to four fifths of the charge, since the oxide's polarisation offsets part of it, and its outer layer can take part.", "the_site_in_the_clean_stack_in_r²SCAN": [{"atom": "Hf155", "bonds_angstrom": ["O 2.06", "O 2.07", "O 2.08", "O 2.09", "O 2.10", "O 2.16"], "bader_charge": 2.7}], "formation_energy_eV": {"HSE06": 0.14, "LAK": 0.12, "r²SCAN": 0.21}, "inferred_charge_state": {"HSE06": "−1", "LAK": "−1", "r²SCAN": "−1"}, "agreement_of_the_functionals": {"formation_energy": "the same sign in all, with a spread of 0.09 eV, or 57% of its mean size"}, "relaxed_structure": {"HSE06": {"bonds_angstrom": {"Al289": {"O163": 1.82, "O171": 1.84, "O151": 1.88, "O141": 1.9, "O167": 1.92}}, "new_bonds_between_host_atoms_angstrom": {"Hf131–O149": 2.24, "Hf133–O145": 2.12, "Hf135–O148": 2.54, "O138–Hf153": 2.05, "O140–Hf158": 2.2, "Hf153–O174": 2.33}, "broken_bonds_angstrom": {"O149–Hf157": 3.33, "Hf153–O169": 3.26}, "largest_move_of_a_host_atom_angstrom": {"within 5 Å": 1.78, "beyond": 1.41}, "near_atoms_angstrom": {"Al289": [0.0, 0.0, 0.0], "O163": [0.35, -1.6, 0.8], "O171": [1.25], "O151": [-1.01, -1.1, -1.14], "O141": [-0.56, 1.35, -1.21], "O167": [1.49, 0.95, 0.74], "Hf159": [-1.35, -2.69, 0.16], "Hf158": [-2.26, 2.18, -0.01], "Hf177": [0.38, 2.34, 2.15], "Hf136": [-1.71, 0.16, -2.71], "O176": [-2.33, -1.64, 1.54], "O140": [-3.17, 0.54, -1.15], "O123": [0.18, 0.47, -3.52], "O162": [-0.75, 3.39], "Hf184": [-2.31, 0.04, 2.75], "O175": [2.97, -1.68, 1.53], "Hf179": [1.25, -2.76, 2.19]}}, "r²SCAN": {"bonds_angstrom": {"Al289": {"O163": 1.82, "O171": 1.84, "O151": 1.88, "O141": 1.9, "O167": 1.92}}, "new_bonds_between_host_atoms_angstrom": {"Hf131–O149": 2.25, "Hf133–O145": 2.12, "Hf135–O148": 2.54, "O138–Hf153": 2.05, "O140–Hf158": 2.2, "Hf153–O174": 2.33}, "broken_bonds_angstrom": {"O149–Hf157": 3.32, "Hf153–O169": 3.23}, "largest_move_of_a_host_atom_angstrom": {"within 5 Å": 1.77, "beyond": 1.4}}, "r²SCAN's other form, which is the lowest in LAK": {"bonds_angstrom": {"Al289": {"O163": 1.8, "O171": 1.84, "O141": 1.85, "O151": 1.92, "O167": 1.94}}, "new_bonds_between_host_atoms_angstrom": {"Hf131–O149": 2.23, "Hf133–O145": 2.12, "Hf135–O148": 2.48, "O137–Hf158": 2.23, "O138–Hf153": 2.02, "O140–Hf158": 2.25, "Hf153–O174": 2.34}, "broken_bonds_angstrom": {"O149–Hf157": 3.32, "Hf153–O169": 3.18}, "largest_move_of_a_host_atom_angstrom": {"within 5 Å": 1.78, "beyond": 1.41}}}, "other_minima_without_the_electronic_search": {"r²SCAN": [{"eV_higher": 0.46, "bonded_to": "five O"}, {"eV_higher": 0.53, "bonded_to": "four O"}]}, "electrons": {"HSE06": {"oxide_edges_nearest_the_defect_in_the_clean_stack_eV": {"valence": -4.62}, "those_edges_as_the_layer_of_defects_shifts_them_eV": {"valence": -4.55, "conduction": 1.13}, "peaks_that_it_adds_in_that_gap": "none found", "bader_electrons_gained_by_the_electrode": -0.52, "bader_charges": {"Al289": 2.58, "O163": -1.47, "O171": -1.5, "O151": -1.47, "O141": -1.49, "O167": -1.5}, "their_changes_from_the_clean_stack": {"O163": -0.09, "O171": -0.1, "O151": -0.12, "O141": -0.1, "O167": -0.09}, "spin_on_the_near_atoms_muB": 0.0, "shift_of_the_oxide's_bands_eV_by_distance_from_that_interface": {"5 Å": 0.03, "9 Å": 0.04, "12 Å": 0.05, "14 Å": 0.03, "17 Å": 0.01}}, "LAK": {"oxide_edges_nearest_the_defect_in_the_clean_stack_eV": {"valence": -3.97}, "those_edges_as_the_layer_of_defects_shifts_them_eV": {"valence": -3.88, "conduction": 0.92}, "peaks_that_it_adds_in_that_gap": "none found", "bader_electrons_gained_by_the_electrode": -0.55, "bader_charges": {"Al289": 2.59, "O163": -1.48, "O171": -1.51, "O141": -1.49, "O151": -1.47, "O167": -1.5}, "their_changes_from_the_clean_stack": {"O163": -0.1, "O171": -0.1, "O141": -0.1, "O151": -0.11, "O167": -0.09}, "spin_on_the_near_atoms_muB": 0.0, "shift_of_the_oxide's_bands_eV_by_distance_from_that_interface": {"5 Å": 0.07, "9 Å": 0.11, "12 Å": 0.11, "14 Å": 0.08, "17 Å": 0.04}}, "r²SCAN": {"oxide_edges_nearest_the_defect_in_the_clean_stack_eV": {"valence": -3.81}, "those_edges_as_the_layer_of_defects_shifts_them_eV": {"valence": -3.76}, "peaks_that_it_adds_in_that_gap": "none found", "bader_electrons_gained_by_the_electrode": -0.52, "bader_charges": {"Al289": 2.58, "O163": -1.45, "O171": -1.49, "O151": -1.46, "O141": -1.47, "O167": -1.49}, "their_changes_from_the_clean_stack": {"O163": -0.1, "O171": -0.11, "O151": -0.13, "O141": -0.11, "O167": -0.1}, "spin_on_the_near_atoms_muB": 0.0, "shift_of_the_oxide's_bands_eV_by_distance_from_that_interface": {"5 Å": 0.03, "9 Å": 0.04, "12 Å": 0.04, "14 Å": 0.02, "17 Å": 0.01}}}, "run_times": ["search of the defect's forms with the learned potential PET-MAD (288 atoms): 505 s on 16 vCPUs (AMD EPYC).", "relaxation with r²SCAN, 2 runs (288 atoms): 193 to 863 s each on 16 vCPUs (AMD EPYC, Intel Xeon 6975P-C).", "single point with r²SCAN, 5 runs (288 atoms): 371 to 2,772 s each on 32 vCPUs (AMD EPYC, AMD EPYC 9755, Intel Xeon).", "relaxation with r²SCAN, 6 runs (288 atoms): 699 to 2,250 s each on 32 vCPUs (AMD EPYC, AMD EPYC 9755).", "relaxations with a learned potential, and not DFT (288 atoms): 12 s on one shared H100.", "single point with HSE06, 2 runs (288 atoms): 215 to 234 s each on one H200.", "relaxation with HSE06 (288 atoms): 38 s on one H200.", "relaxation with HSE06, 2 runs (288 atoms): 3,008 to 3,735 s each on 60 vCPUs (Intel Xeon).", "single point with HSE06 (288 atoms): 260 s on one H100.", "relaxation with HSE06 (288 atoms): 47 s on one H100.", "single point with LAK, 3 runs (288 atoms): 1,003 to 3,218 s each on 32 vCPUs (AMD EPYC, AMD EPYC 9755, Intel Xeon)."]}